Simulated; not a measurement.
{"material": "amorphous As₃₁Ge₁₆Se₅₃", "family": "infrared chalcogenide glasses", "design": {"base": "Se", "second": "As", "second_percent": 31, "third": "Ge", "third_percent": 16, "fourth": null, "fourth_percent": 0}, "nominal_atomic_percent": {"As": 31.0, "Ge": 16.0, "Se": 53.0}, "method": "One cell of this glass, which learned potentials quenched from the melt and DFT then relaxed. One cell's values scatter about the glass's. The melts were cooled under a load, which was chosen to bring six trial glasses near their measured densities. So fast a quench leaves more disorder than a real glass has, and the composition may really crystallise or unmix. VASP then calculated the cells in r²SCAN+rVV10 at one k-point, without spin. A cell counts as relaxed if no force is over 0.15 eV/Å. A learned potential proposes how the ions follow a strain or a field, and directions in which it slides are pinned. That can leave one cell's modulus a fifth too high. The moduli are Voigt's averages, an upper bound. Neighbours are counted within 0.4 Å of the sum of their covalent radii but not across four-membered rings, and their means are over the atoms. The mean bond length averages each kind of bond's median. The formation energy is from the elements' crystals and molecules, whose runs had their own cutoff and k-meshes, with no correction. The electrons' responses are plain r²SCAN's. The spectrum is of independent electrons on a finer mesh, with the empty bands raised by HSE06's shift. Tauc's line is fitted where α is 100,000 to 400,000 per cm. The index is at 1550 nm, from that spectrum alone. The index leaves out the defects' absorption, below the Tauc gap or under 0.25 eV in r²SCAN. A nearly gapless cell's index can be a fifth from the others'.", "check_against_measurements": {"summary": "Against measurements on chalcogenide films and glasses, this method's mean error, and its root-mean-square error in a change, were: density 3% low and 4% (32 cases, and 1 with no value); Young's modulus 14% low and 20% (32 cases); index 7% high and 11% (18 cases); dielectric constant κ 4% high and 24% (8 cases, and 2 with no value); Tauc gap 22% low and 29% (27 cases). Over amorphous materials of all sorts, they were 1% high and 2% for 50 bond lengths, and 1% high and 13% for 53 coordination numbers. Between like materials the Tauc gap did no better than predicting no change. There were too few cases to judge dielectric constant κ. No formation energy or thermal conductivity was compared.", "properties": {"density": {"bar": "met", "least_change_taken_as_resolved": "10%"}, "Young's modulus": {"bar": "missed, with an error in a change of 20%, against a bar of 13% and 44% for predicting no change", "least_change_taken_as_resolved": "22%"}, "refractive index": {"bar": "missed, with an error in a change of 11%, against a bar of 3.5% and 22% for predicting no change", "least_change_taken_as_resolved": "13%"}, "mean bond length": {"bar": "missed, with an error in a change of 2.7% among films, against a bar of 2% and 22% for predicting no change", "least_change_taken_as_resolved": "4%"}, "mean coordination number": {"bar": "missed, with an error in a change of 13% (15% among films), against a bar of 10% and 69% for predicting no change", "least_change_taken_as_resolved": "17%"}}, "failed": {"Tauc gap, between like materials": "an error in a change of 29%, against a bar of 9% and 24% for predicting no change"}}, "atoms_in_the_cell": {"As": 32, "Ge": 16, "Se": 54}, "density_g_per_cm3": 4.381, "youngs_modulus_gpa": 17.883, "mean_coordination": 2.667, "mean_bond_length_angstrom": 2.429, "formation_energy_ev_per_atom": -0.078, "bulk_modulus_gpa": 14.064, "shear_modulus_gpa": 6.942, "failures": [], "structure_from_the_learned_potential": {"cubic_cell_side_angstrom": 14.313, "positions_angstrom": {"As": [[3.898, 0.88, 9.845], [2.033, 14.017, 2.449], [1.78, 3.412, 11.746], [9.42, 3.937, 4.773], [1.557, 14.205, 4.873], [0.312, 1.339, 1.731], [11.292, 1.561, 6.544], [11.001, 12.797, 9.864], [1.567, 4.201, 1.688], [6.356, 0.685, 9.623], [9.054, 5.6, 1.87], [1.761, 3.692, 7.237], [3.741, 10.771, 3.549], [10.715, 8.152, 4.038], [4.938, 5.762, 3.094], [4.463, 8.549, 0.926], [13.046, 2.882, 9.936], [11.784, 11.093, 11.494], [4.696, 3.261, 2.805], [3.234, 13.034, 11.002], [9.719, 3.113, 12.488], [8.102, 6.233, 8.359], [8.453, 7.589, 3.252], [1.207, 5.823, 4.877], [10.32, 6.906, 0.191], [0.539, 12.049, 2.522], [9.799, 10.363, 4.69], [0.385, 8.548, 0.072], [12.512, 9.72, 9.494], [3.696, 8.681, 4.977], [1.21, 8.481, 4.942], [9.671, 0.507, 0.617]], "Ge": [[11.309, 11.818, 2.411], [7.1, 1.196, 3.46], [11.785, 14.092, 1.651], [0.064, 6.44, 12.064], [11.011, 5.206, 12.648], [0.299, 10.905, 10.012], [5.304, 11.433, 12.769], [5.475, 4.222, 10.614], [2.263, 10.014, 8.093], [8.099, 0.192, 6.054], [2.024, 4.659, 9.587], [8.496, 6.206, 5.274], [11.708, 8.357, 1.787], [8.305, 6.946, 11.501], [5.09, 12.708, 4.79], [8.322, 13.102, 12.085]], "Se": [[10.704, 3.902, 6.78], [5.713, 10.151, 2.21], [13.964, 12.114, 11.903], [4.022, 5.948, 9.949], [1.32, 12.201, 8.246], [2.011, 10.349, 1.668], [10.979, 4.814, 3.112], [13.498, 14.111, 0.061], [4.05, 2.405, 11.741], [12.211, 10.388, 0.704], [9.825, 7.26, 6.975], [3.673, 14.249, 5.984], [10.707, 2.63, 0.295], [11.602, 11.386, 8.014], [11.968, 11.455, 4.652], [4.34, 9.692, 7.05], [12.998, 8.28, 12.526], [13.725, 7.124, 1.781], [8.72, 11.948, 10.071], [3.757, 13.11, 13.385], [12.798, 1.133, 3.303], [10.46, 13.534, 13.038], [6.959, 12.46, 6.32], [7.099, 0.835, 11.899], [0.641, 8.536, 7.221], [1.931, 6.887, 13.443], [14.088, 4.881, 6.789], [1.44, 3.083, 3.755], [5.281, 11.85, 10.41], [0.491, 1.529, 11.041], [13.252, 4.539, 12.994], [6.596, 2.003, 5.653], [5.835, 6.519, 0.977], [2.197, 9.512, 10.407], [8.699, 8.294, 13.459], [4.896, 9.1, 12.908], [10.966, 1.989, 10.75], [6.493, 6.203, 6.562], [6.931, 2.921, 1.87], [9.023, 11.198, 2.556], [13.125, 1.287, 8.1], [1.106, 11.797, 4.868], [5.728, 13.764, 2.717], [9.54, 0.514, 7.873], [10.511, 6.412, 10.678], [6.576, 3.012, 8.911], [3.157, 5.392, 6.194], [7.347, 8.123, 9.71], [7.394, 11.782, 13.799], [6.919, 5.122, 12.305], [3.533, 3.188, 0.732], [9.293, 0.386, 3.987], [2.671, 6.308, 2.572], [0.256, 6.26, 9.727]]}}, "structure_relaxed_by_dft": {"cubic_cell_side_angstrom": 14.367, "positions_angstrom": {"As": [[3.843, 0.882, 9.827], [2.03, 13.858, 2.544], [1.69, 3.475, 11.845], [9.432, 3.975, 4.76], [1.562, 14.029, 4.976], [0.428, 1.254, 1.795], [11.304, 1.685, 6.582], [11.16, 12.967, 9.886], [1.684, 4.231, 1.581], [6.327, 0.71, 9.673], [9.107, 5.535, 1.784], [1.605, 3.731, 7.333], [3.901, 10.936, 3.661], [10.655, 8.107, 3.983], [4.986, 5.779, 3.094], [4.527, 8.642, 0.948], [12.984, 2.983, 10.021], [11.878, 11.146, 11.453], [4.765, 3.272, 2.731], [3.25, 13.03, 11.028], [9.877, 3.173, 12.746], [8.078, 6.248, 8.346], [8.404, 7.531, 3.153], [1.207, 5.947, 4.872], [10.365, 6.921, 0.145], [0.472, 11.927, 2.557], [9.735, 10.28, 4.775], [0.312, 8.988, 0.156], [12.6, 9.795, 9.459], [4.008, 8.825, 5.042], [1.477, 8.519, 5.014], [9.88, 0.564, 0.622]], "Ge": [[11.196, 11.826, 2.486], [7.156, 1.173, 3.465], [11.904, 14.027, 1.726], [14.317, 6.76, 12.162], [11.101, 5.301, 12.687], [0.37, 10.905, 9.999], [5.393, 11.471, 12.825], [5.349, 4.223, 10.659], [2.506, 10.015, 8.201], [8.15, 0.201, 6.09], [1.91, 4.757, 9.679], [8.448, 6.225, 5.241], [11.674, 8.426, 1.764], [8.171, 6.772, 11.58], [5.221, 12.743, 4.8], [8.401, 13.26, 12.098]], "Se": [[10.673, 4.015, 6.796], [5.791, 10.25, 2.223], [14.045, 12.199, 11.827], [3.955, 6.012, 10.058], [1.521, 12.201, 8.282], [1.983, 10.266, 1.519], [11.013, 4.856, 3.1], [13.623, 13.733, 0.2], [3.941, 2.39, 11.74], [11.922, 10.469, 0.642], [9.706, 7.386, 6.942], [3.713, 14.148, 6.022], [11.182, 2.545, 0.253], [11.824, 11.648, 8.024], [11.947, 11.308, 4.668], [4.614, 9.621, 7.215], [12.686, 8.372, 12.378], [13.791, 7.417, 1.832], [8.803, 12.211, 10.028], [3.791, 13.107, 13.43], [12.921, 1.093, 3.329], [10.542, 13.617, 13.085], [7.06, 12.483, 6.364], [7.125, 0.924, 11.932], [0.983, 8.444, 7.321], [1.833, 7.327, 13.521], [14.094, 5.04, 6.805], [1.554, 2.911, 3.54], [5.316, 11.856, 10.456], [0.368, 1.612, 11.125], [13.363, 4.713, 13.055], [6.576, 1.961, 5.644], [5.849, 6.553, 0.971], [2.28, 9.526, 10.516], [8.617, 8.175, 13.484], [5.077, 9.11, 12.989], [10.893, 2.105, 10.808], [6.455, 6.071, 6.562], [7.007, 2.901, 1.86], [8.907, 11.24, 2.708], [13.109, 1.433, 8.147], [1.053, 11.667, 4.964], [5.791, 13.804, 2.707], [9.581, 0.579, 7.914], [10.304, 6.22, 10.653], [6.424, 3.026, 8.916], [3.129, 5.225, 6.123], [7.137, 7.965, 9.829], [7.503, 11.87, 13.787], [6.821, 4.924, 12.406], [3.676, 3.329, 0.611], [9.353, 0.414, 4.025], [2.708, 6.298, 2.592], [0.163, 6.373, 9.841]]}}, "run_times": ["melt and quench on a learned NEP in LAMMPS, and an anneal on PET-MAD-S 1.6, 6 runs (98 to 102 atoms): 1,260 to 1,332 s each on 4 vCPUs (AMD EPYC).", "r²SCAN+rVV10 relaxation in VASP, 6 runs (98 to 102 atoms): 461 to 2,038 s each on 16 vCPUs (AMD EPYC, Intel Xeon).", "r²SCAN response to a field in VASP, 4 runs (98 to 102 atoms): 2,029 to 3,194 s each on 16 vCPUs (AMD EPYC).", "r²SCAN+rVV10 force constants in VASP, 4 runs (98 to 102 atoms): 377 to 1,519 s each on 16 vCPUs (AMD EPYC, Intel Xeon).", "r²SCAN+rVV10 elastic constants in VASP, 6 runs (98 to 102 atoms): 748 to 1,019 s each on 16 vCPUs (AMD EPYC, Intel Xeon).", "HSE06 levels in VASP, 4 runs (98 to 102 atoms): 144 to 287 s each on 16 vCPUs (AMD EPYC, Intel Xeon).", "r²SCAN optical spectrum in VASP, 4 runs (98 to 102 atoms): 433 to 695 s each on 16 vCPUs (AMD EPYC)."]}